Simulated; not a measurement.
{"formula": "Hf6Si2B", "space_group": "P-62m", "property": "Bader charges", "method": {"name": "r²SCAN, with Bader's analysis of the density", "program": "our DFT code", "known_error": "In our tests on over 100 crystals, our DFT code's and VASP's mean charges of an element differed by 0.01 e in the median, and by about 0.3 e at most, in perchlorates, where our DFT code's match a calculation with all the electrons."}, "notes": ["Sites are numbered by element in the order of the structure's list, and are given only where an element's atoms differ by 0.05 e or more.", "A Bader charge is not an oxidation state: in a salt it's usually smaller, and in an alloy it also counts how the atoms share the space.", "Our own script averages the atoms' charges, and gives any maximum of the density on a bond between two like atoms of a non-metal or metalloid to those atoms.", "Electrons between the atoms, as in an electride, count as an atom's unless the density has a maximum there.", "The values leave out spin–orbit coupling."], "values": {"mean_charges_e": {"Hf": 1.0, "Si": -1.96, "B": -2.07}, "charges_of_unlike_sites_e": {"Hf1": 0.93, "Hf2": 1.06}, "mean_basin_volumes_Å3": {"Hf": 16.4, "Si": 23.2, "B": 16.0}}, "structure": {"cell": {"a": 7.233, "c": 3.543}, "sites": [["Hf", "3f", 0.2402, 0, 0], ["Hf", "3g", 0.5937, 0, 0.5], ["Si", "2c", "1/3", "2/3", 0], ["B", "1b", 0, 0, 0.5]], "relaxed_in": "r²SCAN", "starting_structure": "a calculated one from the Alexandria database"}, "ground_state": {"method": "r²SCAN", "program": "our DFT code", "energy_above_hull_meV_per_atom": 58, "magnetic_order": "none"}, "run_times": {"this_property": ["Our DFT code, r²SCAN single point with Bader charges (9 atoms, 686 k-points): 69 s on 4 vCPUs (Intel Xeon)."]}}